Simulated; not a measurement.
{"formula": "Fr2NaScF6", "space_group": "Fm-3m", "property": "band gap", "method": {"name": "HSE06, without phonons or spin–orbit coupling, but for the values that name the coupling", "program": "dft"}, "notes": ["HSE06's band edges were sought on its k-mesh, at points where the ground state's bands lie at or near their edges, and where its own levels pointed to a narrower gap. So a place that symmetry doesn't fix is usually taken from those bands, and is only rough.", "The change that spin–orbit coupling makes to the gap is from HSE06 made self-consistent with it.", "Coordinates of k are in the reciprocal axes of the conventional cell.", "The remaining notes are on the crystal's structure and ground state.", "Nearly all the compounds of Fr from which the hull is built are copies of like elements' compounds, so a missing competing phase is likelier than usual."], "values": {"band_gap_eV": 8.74, "gap_type": "indirect, but nearly direct", "valence_top_at": "near k = (0.33, 0.33, 0)", "conduction_bottom_at": "Γ", "least_direct_gap_eV": 8.76, "least_direct_gap_at": "Γ", "band_gap_with_spin_orbit_eV": 8.14, "gap_type_with_spin_orbit": "direct, or nearly so", "least_direct_gap_with_spin_orbit_eV": 8.14}, "structure": {"cell": {"a": 8.962}, "sites": [["Fr", "8c", 0.25, 0.25, 0.25], ["Na", "4a", 0, 0, 0], ["Sc", "4b", 0.5, 0.5, 0.5], ["F", "24e", 0.2725, 0, 0]], "relaxed_in": "r²SCAN", "starting_structure": "a guess, made by putting other elements into another crystal's structure, with its cell estimated from like compounds, by learned potentials and a fit to DFT's volumes"}, "ground_state": {"method": "r²SCAN", "program": "dft", "energy_above_hull_meV_per_atom": 0, "band_gap_eV": 7.48, "band_gap_with_spin_orbit_eV": 7.05, "magnetic_order": "none"}, "notes_on_the_results": {"on_the_method": {"known_error": "In our tests on 19 halides to which it gave over 6 eV, HSE06 was 2 eV narrower than the measured gap on average."}}, "run_times": {"this_property": ["HSE06 single point with band energies, 2 runs (10 atoms, 3×3×3 k-mesh): 8 s (bands at 5 k-points) and 8 s (bands at 1 k-point) on 16 vCPUs.", "HSE06+SOC single point with band energies (10 atoms, 3×3×3 k-mesh, bands at 1 k-point): 74 s on 32 vCPUs (AMD EPYC).", "Together these used 44 vCPU-minutes."]}}